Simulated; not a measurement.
{"formula": "RbKBe2Cl6", "space_group": "C2/c", "property": "relaxed structure and formation energy", "method": {"name": "r²SCAN+rVV10", "program": "dft"}, "notes": ["The hull is built from a list of measured and predicted phases of these elements, in the same method. Most of those were relaxed by a learned potential and then loosely by DFT, which in a few left the potential's cell as it was.", "A label such as Cl1 counts that element's sites, in the structure's order.", "The formation energy is relative to bcc Rb, bcc K, hcp Be and Cl₂ molecules.", "Our list of phases has no other structure of this formula, so none was compared.", "The gap of a halide in r²SCAN+rVV10 is typically 25 to 35% too narrow, by our tests."], "values": {"formation_energy_eV_per_atom": -1.94, "energy_above_hull_meV_per_atom": 63, "cohesive_energy_eV_per_atom": 3.68, "band_gap_eV": 6.0, "gap_is_direct": false, "least_direct_gap_eV": 6.03, "density_g_per_cm3": 2.08, "volume_Å3_per_atom": 28.39, "magnetic_order": "none", "dimensions_of_bonding": 3, "is_polar": false, "nearest_neighbours_Å": {"Be–Cl": 1.92, "K–Cl": 3.04, "Rb–Cl": 3.28}, "neighbours": {"Rb": "8 Cl at 3.28 to 3.43 Å", "K": "6 Cl (2 at 3.04, 2 at 3.10 and 2 at 3.15 Å)", "Be": "3 Cl (2 at 1.92 and 1 at 1.93 Å) [BeCl₃ trigonal plane]", "Cl1": "1 Be at 1.93 Å, 2 K at 3.10 and 3.15 Å and 1 Rb at 3.40 Å", "Cl2": "1 Be at 1.92 Å, 1 K at 3.04 Å and 1 Rb at 3.28 Å", "Cl3": "1 Be at 1.92 Å and 2 Rb at 3.34 and 3.43 Å"}, "shortest_distances_of_other_pairs_Å": {"Rb–Be": 3.78}, "lowest_mixture_of_other_formulas": [{"formula": "RbBeCl3", "space_group": "C2/m", "share_of_atoms": 0.5, "formation_energy_eV_per_atom": -2.015, "structure_is_from": "OQMD"}, {"formula": "K2BeCl4", "space_group": "Pnma", "share_of_atoms": 0.35, "formation_energy_eV_per_atom": -2.112, "structure_is_from": "the Materials Project"}, {"formula": "BeCl2", "space_group": "I4_1/acd", "share_of_atoms": 0.15, "formation_energy_eV_per_atom": -1.707, "structure_is_from": "the Materials Project"}], "energy_above_that_mixture_meV_per_atom": 63}, "structure": {"cell": {"a": 12.799, "b": 11.465, "c": 8.276, "beta": 110.77}, "sites": [["Rb", "4e", 0, 0.1404, 0.25], ["K", "4e", 0, 0.6052, 0.25], ["Be", "8f", 0.2379, 0.1088, 0.6769], ["Cl", "8f", 0.1121, 0.3888, 0.1554], ["Cl", "8f", 0.1555, 0.2526, 0.6218], ["Cl", "8f", 0.1741, 0.031, 0.0528]], "relaxed_in": "r²SCAN+rVV10", "before_relaxation": {"source": "a calculated one from the Alexandria database", "space_group": "C2/c", "cell": {"a": 12.627, "b": 12.563, "c": 8.755, "beta": 111.65}, "sites": [["Rb", "4e", 0, 0.1448, 0.25], ["K", "4e", 0, 0.5964, 0.25], ["Be", "8f", 0.2368, 0.111, 0.6915], ["Cl", "8f", 0.1092, 0.3867, 0.1481], ["Cl", "8f", 0.1508, 0.2411, 0.6347], ["Cl", "8f", 0.1751, 0.0179, 0.0746]]}}, "notes_on_the_results": {"notes": ["DFT reaches this structure both by itself and after a learned potential has taken the relaxation's first steps. No distortion of lower symmetry was looked for, except any that an order of spins or orbitals brings, so the crystal may be unstable against one.", "No moments survive from a start with parallel spins.", "The band gap is indirect, from a point near k = (0.67, 0, −0.5) to Γ. The least direct gap lies at Γ. Here k is in the reciprocal axes of the conventional cell."], "on_the_method": {"known_error": "On compounds with a large volume per atom in our tests, it missed measured formation enthalpies by 0.06 eV per atom and volumes by 1.7% on average. Its competing phases and elements may have used any of our builds. Put on one zero, their energies agreed within 0.13 meV per atom in nine of ten, but about one magnetic run in fifty ended in another state."}}, "run_times": {"relaxation_and_ground_state": ["The learned potential PET-MAD, first guess at the structure, which DFT may not use (20 atoms): 16 s on 4 vCPUs (Intel Xeon).", "r²SCAN+rVV10 single point, 3 runs (20 atoms): from 5 s (18 k-points, spin-polarised) to 5 s (75 k-points) on 16 vCPUs (AMD EPYC), summing to 15 s.", "r²SCAN+rVV10 relaxation, 3 runs (20 atoms): from 4 s (12 k-points, 2 steps) to 11 s (18 k-points, 6 steps) on 16 vCPUs, summing to 22 s.", "r²SCAN+rVV10 single point with band energies, 2 runs (20 atoms, 18 k-points): 5 s (bands at 16 k-points) and 8 s (bands at 48 k-points) on 16 vCPUs (AMD EPYC).", "Together these used 14 vCPU-minutes."]}}